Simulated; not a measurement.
{"formula": "BiSbTe3", "space_group": "R3m", "property": "a calculation that gave no result", "of": {"calculation": "a switching path"}, "method": {"name": "a switching path, for the crystal as relaxed in r²SCAN+rVV10", "program": "The DFT code for the ground state"}, "notes": ["The remaining notes are on the crystal's structure and ground state.", "Without spin–orbit coupling, the gap in r²SCAN+rVV10 of a compound of Pb, Bi or Po can be far wider than the real one, as it is in PbTe and Bi₂Te₃.", "With spin–orbit coupling a gap in r²SCAN+rVV10 is usually too narrow, so it needn't be nearer the real one than the gap without."], "structure": {"cell": {"a": 4.338, "c": 31.251}, "sites": [["Bi", "3a", 0, 0, 0], ["Sb", "3a", 0, 0, 0.2046], ["Te", "3a", 0, 0, 0.3893], ["Te", "3a", 0, 0, 0.6006], ["Te", "3a", 0, 0, 0.8181]], "relaxed_in": "r²SCAN+rVV10", "starting_structure": "a calculated one from the Materials Project"}, "ground_state": {"method": "r²SCAN+rVV10", "program": "dft", "energy_above_hull_meV_per_atom": 2, "magnetic_order": "none"}, "notes_on_the_results": {"notes": ["The polarisation would be the change from a reference, a non-polar structure halfway to the reversed crystal, and each one that DFT was given couldn't be relaxed, or changed too far as it relaxed. The search found only far references, which take a large shear, or a shift of over 1.2 Å for some atom or 0.56 Å as a root mean square. A real crystal may well not switch by so long a route. Of three far references that were found, DFT was given only the nearest two."]}, "run_times": {"this_calculation": ["The learned potential PET-OMat, screening of polarisation-switching paths (5 atoms, 3 paths): 16 s on 4 vCPUs (AMD EPYC).", "r²SCAN+rVV10 relaxation, 6 runs (5 atoms): from 10 s (240 k-points, 6 steps) to 32 s (576 k-points, 7 steps) on 16 vCPUs (AMD EPYC), summing to 1.9 min.", "Together these used 32 vCPU-minutes."]}}